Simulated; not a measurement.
{"formula": "Mg(N3)2·6H2O", "space_group": "Fmmm", "property": "band gap", "method": {"name": "HSE06, without phonons or spin–orbit coupling, but for the values that name the coupling", "program": "dft", "known_error": "In our tests on crystals of molecules or rare-gas atoms, HSE06's gap was 2 to 4.6 eV narrower than our G₀W₀'s and 3.8 narrower than one measured band gap, though 0.3 above one edge of absorption."}, "notes": ["HSE06's band edges were sought on its k-mesh, at points where the ground state's bands lie at or near their edges, and where its own levels pointed to a narrower gap. So a place that symmetry doesn't fix is usually taken from those bands, and is only rough.", "Coordinates of k are in the reciprocal axes of the conventional cell.", "The remaining notes are on the crystal's structure and ground state.", "r²SCAN makes azides too stable beside N₂. So an azide can seem stable though the real one would release energy by giving off N₂."], "values": {"band_gap_eV": 6.01, "gap_type": "indirect", "valence_top_at": "zone-boundary point k = (0, 1, 1)", "conduction_bottom_at": "near k = (0.46, 0, 0)", "least_direct_gap_eV": 6.05, "least_direct_gap_at": "zone-boundary point k = (0, 1, 0)", "band_gap_with_spin_orbit_eV": 6.01}, "structure": {"cell": {"a": 6.252, "b": 11.356, "c": 13.078}, "sites": [["Mg", "4a", 0, 0, 0], ["O", "8h", 0, 0.178, 0], ["O", "16n", 0.2278, 0, 0.1159], ["N", "8c", 0, 0.25, 0.25], ["N", "16m", 0, 0.1896, 0.3226], ["H", "16m", 0, 0.2291, 0.0604], ["H", "32p", 0.192, 0.0685, 0.3608]], "relaxed_in": "r²SCAN+rVV10", "starting_structure": "a calculated one from the Materials Project"}, "ground_state": {"method": "r²SCAN+rVV10", "program": "dft", "energy_above_hull_meV_per_atom": 152, "band_gap_eV": 5.05, "magnetic_order": "none"}, "notes_on_the_results": {"notes": ["Spin–orbit coupling doesn't change the gap in r²SCAN on this structure, and so is taken not to change HSE06's."]}, "run_times": {"this_property": ["HSE06 single point with band energies (25 atoms, 3×3×3 k-mesh, bands at 5 k-points): 22 s on 16 vCPUs (Intel Xeon).", "r²SCAN single point (25 atoms, 45 k-points): 11 s on 4 vCPUs (Intel Xeon).", "r²SCAN single point (25 atoms, 192 k-points): 7 s on 16 vCPUs (Intel Xeon).", "r²SCAN single point with band energies (25 atoms, 45 k-points, bands at 60 k-points): 13 s on 16 vCPUs (Intel Xeon).", "r²SCAN single point with band energies (25 atoms, 45 k-points, bands at 15 k-points): 10 s on 4 vCPUs (Intel Xeon).", "r²SCAN+SOC single point with band energies (25 atoms, 45 k-points, with a search for the band edges over many further k-points): 15 s on 16 vCPUs (Intel Xeon).", "Together these used 17 vCPU-minutes.", "Of these, the runs added for a study of the band edges with spin–orbit coupling (methods run: r²SCAN, r²SCAN+SOC) used 11 vCPU-minutes.", "A calculation may also rest on runs that weren't added for it."]}}